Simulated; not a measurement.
{"series": "Monolayers of CuInP₂S₆'s type, with X, Ga and Se", "what_changes": "the element X", "about": "These values are gathered from the members' own records, and the series may have further members that aren't given here. A pair of members is compared in the methods that have both. The methods disagree on it if two put it in opposite orders, each by more than any stated margin, and it's otherwise too close to tell if one is within that margin. Signs are counted likewise. A percentage is null where the mean size is within the margin. Agreement between methods doesn't show that they're right.", "quantities": [{"quantity": "the size of the polarisation, in pC/m", "methods_and_checks": ["Plane-wave PAW DFT in VASP, for free-standing layers with static nuclei, each in its method's own structure. Any values in HSE06 or the RPA are instead single points on the r²SCAN+rVV10 structures. Each layer's type of structure is assumed, and it may never have been made in that form. The cell is hexagonal, with 10 atoms. The polar shift is the height of the mobile ion (Cu or Ag) over the middle of the chalcogens' two planes. The barrier is the top of the path over the polar form, with that form's lattice held. Polarisations, energies and gaps weren't checked against measurements. r²SCAN+rVV10's polar displacements are 21% off those measured in bulk crystals."], "members": [{"member": "AgGaP₂Se₆", "r²SCAN+rVV10": 0.0, "r²SCAN": 0.0, "PBEsol": 0.0, "LDA": 0.0}, {"member": "CuGaP₂Se₆", "note": "In r²SCAN+rVV10, r²SCAN, PBEsol and LDA another form lies lower. Its HSE06 values are at 600 eV and 6×6 k-points, which is finer than in most cases.", "r²SCAN+rVV10": 3.2, "r²SCAN": 3.23, "PBEsol": 2.94, "LDA": 2.93, "HSE06": 3.17}], "agreement": {"margin": 0.1, "all methods": {"on_each_member's_sign": {"agree": 1, "disagree": 0, "too_close_to_tell": 1}, "on_each_pair's_order": {"agree": 1, "disagree": 0}}, "r²SCAN against r²SCAN+rVV10": {"on_each_member's_sign": {"agree": 1, "disagree": 0, "too_close_to_tell": 1}, "on_each_pair's_order": {"agree": 1, "disagree": 0}, "mean_difference": 0.015, "mean_absolute_difference_as_percent_of_the_mean_size": 0.9, "mean_absolute_difference_in_changes_between_members_as_percent_of_their_mean_size": 0.9}, "PBEsol against r²SCAN+rVV10": {"on_each_member's_sign": {"agree": 1, "disagree": 0, "too_close_to_tell": 1}, "on_each_pair's_order": {"agree": 1, "disagree": 0}, "mean_difference": -0.13, "mean_absolute_difference_as_percent_of_the_mean_size": 8.1, "mean_absolute_difference_in_changes_between_members_as_percent_of_their_mean_size": 8.1}, "LDA against r²SCAN+rVV10": {"on_each_member's_sign": {"agree": 1, "disagree": 0, "too_close_to_tell": 1}, "on_each_pair's_order": {"agree": 1, "disagree": 0}, "mean_difference": -0.135, "mean_absolute_difference_as_percent_of_the_mean_size": 8.4, "mean_absolute_difference_in_changes_between_members_as_percent_of_their_mean_size": 8.4}}}, {"quantity": "the energy with no polar shift over the polar form's, on that form's lattice, in meV per cell", "methods_and_checks": ["Plane-wave PAW DFT in VASP, for free-standing layers with static nuclei, each in its method's own structure. Any values in HSE06 or the RPA are instead single points on the r²SCAN+rVV10 structures. Each layer's type of structure is assumed, and it may never have been made in that form. The cell is hexagonal, with 10 atoms. The polar shift is the height of the mobile ion (Cu or Ag) over the middle of the chalcogens' two planes. The barrier is the top of the path over the polar form, with that form's lattice held. Polarisations, energies and gaps weren't checked against measurements. r²SCAN+rVV10's polar displacements are 21% off those measured in bulk crystals."], "members": [{"member": "AgGaP₂Se₆", "r²SCAN+rVV10": 0.0, "r²SCAN": -0.01, "PBEsol": 0.0, "LDA": 0.0}, {"member": "CuGaP₂Se₆", "note": "In r²SCAN+rVV10, r²SCAN, PBEsol and LDA another form lies lower. Its HSE06 values are at 600 eV and 6×6 k-points, which is finer than in most cases.", "r²SCAN+rVV10": 89.49, "r²SCAN": 148.57, "PBEsol": 28.77, "LDA": 5.26, "HSE06": 85.27}], "agreement": {"margin": 0.5, "all methods": {"on_each_member's_sign": {"agree": 1, "disagree": 0, "too_close_to_tell": 1}, "on_each_pair's_order": {"agree": 1, "disagree": 0}}, "r²SCAN against r²SCAN+rVV10": {"on_each_member's_sign": {"agree": 1, "disagree": 0, "too_close_to_tell": 1}, "on_each_pair's_order": {"agree": 1, "disagree": 0}, "mean_difference": 29.5, "mean_absolute_difference_as_percent_of_the_mean_size": 66.0, "mean_absolute_difference_in_changes_between_members_as_percent_of_their_mean_size": 66.0}, "PBEsol against r²SCAN+rVV10": {"on_each_member's_sign": {"agree": 1, "disagree": 0, "too_close_to_tell": 1}, "on_each_pair's_order": {"agree": 1, "disagree": 0}, "mean_difference": -30.4, "mean_absolute_difference_as_percent_of_the_mean_size": 67.9, "mean_absolute_difference_in_changes_between_members_as_percent_of_their_mean_size": 67.9}, "LDA against r²SCAN+rVV10": {"on_each_member's_sign": {"agree": 1, "disagree": 0, "too_close_to_tell": 1}, "on_each_pair's_order": {"agree": 1, "disagree": 0}, "mean_difference": -42.1, "mean_absolute_difference_as_percent_of_the_mean_size": 94.1, "mean_absolute_difference_in_changes_between_members_as_percent_of_their_mean_size": 94.1}}}, {"quantity": "the polar shift, in Å", "methods_and_checks": ["Plane-wave PAW DFT in VASP, for free-standing layers with static nuclei, each in its method's own structure. Any values in HSE06 or the RPA are instead single points on the r²SCAN+rVV10 structures. Each layer's type of structure is assumed, and it may never have been made in that form. The cell is hexagonal, with 10 atoms. The polar shift is the height of the mobile ion (Cu or Ag) over the middle of the chalcogens' two planes. The barrier is the top of the path over the polar form, with that form's lattice held. Polarisations, energies and gaps weren't checked against measurements. r²SCAN+rVV10's polar displacements are 21% off those measured in bulk crystals."], "members": [{"member": "AgGaP₂Se₆", "r²SCAN+rVV10": 0.0, "r²SCAN": 0.002, "PBEsol": 0.0, "LDA": 0.001}, {"member": "CuGaP₂Se₆", "note": "In r²SCAN+rVV10, r²SCAN, PBEsol and LDA another form lies lower. Its HSE06 values are at 600 eV and 6×6 k-points, which is finer than in most cases.", "r²SCAN+rVV10": 1.25, "r²SCAN": 1.316, "PBEsol": 1.236, "LDA": 1.222}], "agreement": {"margin": 0.01, "all methods": {"on_each_member's_sign": {"agree": 1, "disagree": 0, "too_close_to_tell": 1}, "on_each_pair's_order": {"agree": 1, "disagree": 0}}, "r²SCAN against r²SCAN+rVV10": {"on_each_member's_sign": {"agree": 1, "disagree": 0, "too_close_to_tell": 1}, "on_each_pair's_order": {"agree": 1, "disagree": 0}, "mean_difference": 0.034, "mean_absolute_difference_as_percent_of_the_mean_size": 5.4, "mean_absolute_difference_in_changes_between_members_as_percent_of_their_mean_size": 5.1}, "PBEsol against r²SCAN+rVV10": {"on_each_member's_sign": {"agree": 1, "disagree": 0, "too_close_to_tell": 1}, "on_each_pair's_order": {"agree": 1, "disagree": 0}, "mean_difference": -0.007, "mean_absolute_difference_as_percent_of_the_mean_size": 1.1, "mean_absolute_difference_in_changes_between_members_as_percent_of_their_mean_size": 1.1}, "LDA against r²SCAN+rVV10": {"on_each_member's_sign": {"agree": 1, "disagree": 0, "too_close_to_tell": 1}, "on_each_pair's_order": {"agree": 1, "disagree": 0}, "mean_difference": -0.0135, "mean_absolute_difference_as_percent_of_the_mean_size": 2.3, "mean_absolute_difference_in_changes_between_members_as_percent_of_their_mean_size": 2.3}}}, {"quantity": "the gap, in eV", "methods_and_checks": ["Plane-wave PAW DFT in VASP, for free-standing layers with static nuclei, each in its method's own structure. Any values in HSE06 or the RPA are instead single points on the r²SCAN+rVV10 structures. Each layer's type of structure is assumed, and it may never have been made in that form. The cell is hexagonal, with 10 atoms. The polar shift is the height of the mobile ion (Cu or Ag) over the middle of the chalcogens' two planes. The barrier is the top of the path over the polar form, with that form's lattice held. Polarisations, energies and gaps weren't checked against measurements. r²SCAN+rVV10's polar displacements are 21% off those measured in bulk crystals."], "members": [{"member": "AgGaP₂Se₆", "r²SCAN+rVV10": 1.286, "r²SCAN": 1.269, "PBEsol": 1.017, "PBEsol with spin–orbit coupling": 0.956, "LDA": 0.989, "HSE06": 1.844}, {"member": "CuGaP₂Se₆", "note": "In r²SCAN+rVV10, r²SCAN, PBEsol and LDA another form lies lower. Its HSE06 values are at 600 eV and 6×6 k-points, which is finer than in most cases.", "r²SCAN+rVV10": 1.235, "r²SCAN": 1.216, "PBEsol": 0.928, "PBEsol with spin–orbit coupling": 0.868, "LDA": 0.907, "HSE06": 1.88}], "agreement": {"margin": 0.02, "all methods": {"on_each_member's_sign": {"agree": 2, "disagree": 0}, "on_each_pair's_order": {"agree": 0, "disagree": 1}}, "r²SCAN against r²SCAN+rVV10": {"on_each_member's_sign": {"agree": 2, "disagree": 0}, "on_each_pair's_order": {"agree": 1, "disagree": 0}, "mean_difference": -0.018, "mean_absolute_difference_as_percent_of_the_mean_size": 1.4, "mean_absolute_difference_in_changes_between_members_as_percent_of_their_mean_size": 3.9}, "PBEsol against r²SCAN+rVV10": {"on_each_member's_sign": {"agree": 2, "disagree": 0}, "on_each_pair's_order": {"agree": 1, "disagree": 0}, "mean_difference": -0.288, "mean_absolute_difference_as_percent_of_the_mean_size": 22.8, "mean_absolute_difference_in_changes_between_members_as_percent_of_their_mean_size": 74.5}, "PBEsol with spin–orbit coupling against r²SCAN+rVV10": {"on_each_member's_sign": {"agree": 2, "disagree": 0}, "on_each_pair's_order": {"agree": 1, "disagree": 0}, "mean_difference": -0.349, "mean_absolute_difference_as_percent_of_the_mean_size": 27.6, "mean_absolute_difference_in_changes_between_members_as_percent_of_their_mean_size": 72.5}, "LDA against r²SCAN+rVV10": {"on_each_member's_sign": {"agree": 2, "disagree": 0}, "on_each_pair's_order": {"agree": 1, "disagree": 0}, "mean_difference": -0.313, "mean_absolute_difference_as_percent_of_the_mean_size": 24.8, "mean_absolute_difference_in_changes_between_members_as_percent_of_their_mean_size": 60.8}, "HSE06 against r²SCAN+rVV10": {"on_each_member's_sign": {"agree": 2, "disagree": 0}, "on_each_pair's_order": {"agree": 0, "disagree": 1}, "mean_difference": 0.601, "mean_absolute_difference_as_percent_of_the_mean_size": 47.7, "mean_absolute_difference_in_changes_between_members_as_percent_of_their_mean_size": 170.6}}}]}